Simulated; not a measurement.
{"formula": "Ta5Co4P4", "space_group": "I4/m", "property": "magnetic moments under pressure", "method": {"name": "r²SCAN, from cells of slightly less and more volume with the shape and atoms relaxed, at 0 K", "program": "dft", "known_error": "In our tests of r²SCAN on three strongly magnetic metals, the net moment's fall with pressure was within 12% of the measured one in two of them, but three times too small in YFe₂, and in 29 crystals whose d ln m/d ln V was 1 or more, another meta-GGA found no magnetic order in half, and typically differed by a factor of two in the rest."}, "notes": ["The values leave out spin–orbit coupling.", "The remaining notes are on the crystal's structure and ground state.", "r²SCAN puts the magnetic metals Cr, Fe and Co too low in energy beside many of their compounds, so one that has been made can seem unstable, most of all where that element is among its competing phases.", "r²SCAN can give a metal moments that are too large, or that the real one lacks, and can choose the wrong order."], "structure": {"cell": {"a": 9.855, "c": 3.496}, "sites": [["Ta", "2a", 0, 0, 0], ["Ta", "8h", 0.3035, 0.3686, 0], ["Co", "8h", 0.1106, 0.5811, 0], ["P", "8h", 0.0543, 0.2616, 0]], "relaxed_in": "r²SCAN", "starting_structure": "a guess, made by putting other elements into another crystal's structure, and relaxing or resizing it with learned potentials"}, "values": {"log_moment_slope_with_log_volume": 3.3, "hydrostatic_bulk_modulus_GPa": 247}, "ground_state": {"method": "r²SCAN", "program": "dft", "energy_above_hull_meV_per_atom": 18, "magnetic_order": "antiferromagnetic"}, "notes_on_the_results": {"notes": ["With 2% less and more volume (steps of 0.02 in ln V), and the shape and atoms relaxed, in the same magnetic order, the pressure changes by +5.17 and −4.71 GPa, which is a bulk modulus of 247 GPa. Each 1% of volume changes a by 0.34% and c by 0.32%.", "The integral of the spin density's size, which is 0.32 μB per atom, changes by −6.84% when squeezed and by +6.34% when stretched, so d ln m/d ln V is 3.30."]}, "run_times": {"this_property": ["r²SCAN relaxation in a fixed cell, 5 runs (26 atoms, 252 k-points, spin-polarised): from 54 s (3 steps) to 89 s (4 steps) on 16 vCPUs (AMD EPYC), summing to 5.5 min."]}}